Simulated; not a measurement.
{"film": "amorphous In–Ga–Zn oxide (In:Ga:Zn = 1:2:1)", "defect": "one added H", "series": "Added H atoms in amorphous In–Ga–Zn oxide (In:Ga:Zn = 1:2:1), from site to site", "method": "Plane-wave PAW DFT in our DFT code, at the one k-point (¼, ¼, ¼) and at the film's own fixed lattice. r²SCAN found the structures, with the middle of a smooth cutoff at 330 eV in the searches and then at 540 eV. HSE06, DD-PBE0 and HISS are single points at those structures, at 510 eV. DD-PBE0 has 1/ε∞ = 0.287 of exact exchange, by the film's calculated ε∞, and HISS is a double range-separated hybrid. An even number of electrons was relaxed without spin, and then tested for a lower magnetic state in r²SCAN, but in the hybrids only at saddles with a narrow gap. \"HSE06, relaxed\" is no single point, but has each structure converged again in HSE06. At each charge DFT relaxed starting structures about the site, and for a full shell that stayed there a learned potential proposed more. The lowest form at the site was taken, which needn't be the lowest in the cell. Where hops were searched, it then settled, step by step, into any lower minimum that it reaches with its electrons kept, either over less than 0.2 eV or, if that minimum is no hop away, by a way no higher than its lowest hop. Values are for the settled form unless they say otherwise. H was searched throughout one sphere, of radius 3.5 Å about an O, so its forms lie at different places. At +1 it's a hydroxyl. At −1 it was searched as H⁻ on metal, and separately as a hydroxyl beside two electrons that metals trap within 4.2 Å of the H, and a level takes the lower of those in each method unless it says otherwise. That second search mostly began by drawing two metals together as the O between them made way. It had no learned potential, hops or settling, so how fast its form arises is unknown, and charge 0 wasn't started from it. A formation energy has the Fermi level at the conduction edge, counts O from ½O₂ and H from ½H₂ at rest, and has Kumagai and Oba's correction for a charge's images. A level (q/q′) is the Fermi level at which those charges tie. Levels are counted from the same method's conduction edge in the perfect cell, with its atoms at rest, so a negative one is in the gap and a positive one in the band. That edge is at Γ, from a 2×2×2 mesh. Electrons that spread over more than a quarter of the atoms are the band's, and give no value. Atoms' shares and charges, lengths and harmonic wavenumbers are r²SCAN's. A free energy adds the ideal gas and three modes for each atom that comes or goes, and no other change in the film's vibrations or edges. To see whether the glass itself had relaxed, each full shell's form was undone, with any missing O put back in the best of up to 25 holes. A form one hop away wasn't, and may include such a gain. It's the end of one of the lowest few hops, and others may end lower. In, Ga and Zn count as bonded to O within 2.65, 2.35 and 2.5 Å, and to H within 2.45, 2.2 and 2.25. A bond to O is broken or made if it passes that by 0.15 Å on both sides. Coordinates are in Å from the O, the vacant site, the H or the middle of two H.", "film's_making": "The film is modelled by 8 cubic, periodic and stoichiometric cells of 171 atoms, with no surface and no hydrogen of their own. A learned potential cooled each from a melt, at 10 K/ps from 1,900 to 700 K, at no pressure. r²SCAN relaxed the cells to zero pressure, though a cube keeps a shear stress of about 1 GPa, and aged them: it put a vacancy (neutral, and +2) or a proton at each O, or a hydride beside each metal atom, relaxed, undid that and relaxed again, and kept any form that was over 0.04 eV lower with no O–O or metal–metal bond. A wider search can still find lower ones. A sputtered or ALD film isn't made so, and its structure may differ.", "known_errors": "At 34 sites r²SCAN's search was repeated with twice the effort and another seed. Of their 60 forms, 49 kept their energy within 0.05 eV. Seven came out lower, by up to 0.4 eV (about 30% of r²SCAN's gap), and four higher, by up to 0.75. Forms in five compositions were relaxed again in cells eight times as large, in r²SCAN at the lower cutoff and with no new search. Some bare vacancies then gave their electrons to the band, and fell by 0.4 to 1.5 eV (30% of r²SCAN's gap or more), so the small cell can hold forms that a film wouldn't. They were all three neutral ones whose filled level lay within 0.3 eV of the conduction edge, three of 13 from there to 0.7, and seven of nine at +1 within 0.6, but none of 13 deeper forms. With electrons kept at the defect, 39 levels moved by 0.05 eV (root mean square; 4% of that gap), and 81 formation energies by 0.06, but 20 others, in which more than five atoms move over 0.5 Å, by 0.18 (15%). At the same structures, 16 r²SCAN levels differed in VASP by 0.04 eV, and 40 formation energies by 0.07 (root mean squares; 3 and 5% of the gap). From each method's conduction edge, 29 levels lay on average 0.57 eV higher in r²SCAN than in the RPA with G₀W₀'s edge, and 0.40 higher in HSE06 (19 and 14% of G₀W₀'s gap). DD-PBE0's and HISS's differed from the RPA's by 2 and 5% of it (root mean squares), though their gaps are 17% wider. Those tests were made before the hydroxyl was searched at −1. With about twice the starts its energy stayed within 0.05 eV at 17 of 24 sites, fell at six, by up to 0.3 eV (about 25% of r²SCAN's gap), and rose at one, by 0.4. A site then also starts from the whole cell's other minima, which lowered about one in eight, by a median of 0.3 eV and up to 1.2. Others may be missed by as much. In cells eight times as large, 20 forms with two electrons trapped beside one H were relaxed again too. Five of the nine whose filled level lay over r²SCAN's conduction edge or within 0.3 eV of it gave them to the band, but none of 11 deeper ones. With their electrons kept, their levels moved by 0.05 eV (root mean square; 3% of r²SCAN's gap). With the hydroxyl, 13 r²SCAN levels differed in VASP by 0.02 eV (2% of the gap), and 11 lay on average 0.57 eV over the RPA's, HSE06's 0.36 over, DD-PBE0's 0.04 under and HISS's 0.06 over (19, 12, 1 and 2% of G₀W₀'s gap). The correction for images puts its whole charge at the H, which by a model of two point charges lowers its level by about 0.02 eV.", "lab_check": "We found no measured thermodynamic level or formation energy of this defect in an amorphous film, so those and their trends with composition are unchecked. r²SCAN and HSE06 make H a shallow donor in crystalline ZnO, In₂O₃ and β-Ga₂O₃, as H or muonium is observed to be, while DD-PBE0 and HISS put its (+1/−1) level 0.3 eV under β-Ga₂O₃'s conduction edge. In dense amorphous InGaZnO₄ each method makes the lowest H⁺ stabler than the lowest H⁻ up to the conduction edge, in all eight cells, and in HSE06 no neutral atom was stable at any of 58 sites, as measured carriers and muons imply. A hydroxyl beside two trapped electrons, which was searched after that check, is stabler than the cell's lowest H⁺ at the edge in one of them in DD-PBE0 and HISS, and in none in r²SCAN or HSE06. With no bar set, H⁻'s filled level there (at the 50 or so sites where it stood out from the valence band) was on average 27% shallower in HSE06 than a measured state that grows with H but may be OH's, and 3 to 6% deeper in HISS and DD-PBE0. Five of hydrogen's harmonic wavenumbers in crystalline ZnO and In₂O₃ were 5.3% from measured ones in r²SCAN (root mean square, with the stretches' anharmonicity taken out), which just misses our bar of 5%. HSE06's gap of amorphous InGaZnO₄ is 21% under measured ones, and DD-PBE0's and HISS's are 8 to 9% over.", "cell": {"atoms": "In18 Ga36 Zn18 O99", "side_Å": 12.97, "film's_density_g/cm³": 5.66}, "site": "cell 4, site 139, an O that was chosen at random, apart from its cell's others", "cell's_gap_eV": {"r²SCAN": 1.41, "HSE06": 2.56, "DD-PBE0": 3.64, "HISS": 3.5, "HSE06, relaxed": 2.61}, "calculated_static_permittivity_in_the_correction": 12.2, "charges": [{"charge": "+1", "starting_structures": "55, of which 10 went to another place or bonding", "hydrogen_is": "a hydroxyl", "hydrogen": [{"nearest_O_Å": 0.978, "next_O_Å": 1.85, "between_those_O_Å": 2.74, "nearest_O's_metals": "Zn at 1.94 Å (4 O), Ga at 1.96 Å (5 O), Zn at 2.23 Å (5 O)", "Bader_charge_e": 0.6}], "from_the_chosen_site_Å": 2.62, "film's_change": {"furthest_move": "O by 0.49 Å", "bonds_broken": "1 In–O and 1 Ga–O", "bonds_made": "1 Ga–O"}, "atoms_within_3.5_Å_xyz": "H 0.00 0.00 0.00; O -0.62 -0.70 -0.28; O 1.69 0.75 -0.01; Ga 0.73 -1.75 -1.24; Zn -1.77 -1.17 1.20; Ga 0.82 2.19 0.87; O 1.56 -1.93 0.79; Zn -1.75 -0.01 -2.08; Ga 2.58 -0.45 1.22; O -0.05 1.62 2.40; O -0.42 2.96 -0.32; O -0.18 -1.11 -2.82; Ga 2.69 0.50 -1.61; O 2.45 -1.36 -1.73; O -2.84 1.32 -1.09", "H's_wavenumbers_cm⁻¹": [3484, 1000, 745], "formation_energy_eV": {"r²SCAN": -0.46, "HSE06": -0.3, "DD-PBE0": 0.13, "HISS": 0.01, "HSE06, relaxed": -0.26}, "of_which_the_images'_correction_in_r²SCAN_eV": 0.11, "to_add_for_a_free_energy_eV": {"for its H, against 0.05 bar of H₂": {"250 °C": 0.56}}}, {"charge": "0", "searched_without": "any start from the hydroxyl beside trapped electrons, which with one electron may be a form too, and the lowest", "starting_structures": "2, of which 1 gave electrons to the conduction band", "hydrogen_is": "H on metal", "hydrogen": [{"nearest_O_Å": 2.302, "its_metals": "Zn at 1.60 Å (4 O)", "Bader_charge_e": -0.13}], "from_the_chosen_site_Å": 2.36, "film's_change": {"furthest_move": "O by 1.64 Å", "move_over_0.5_Å": "5 O", "bonds_broken": "1 In–O, 3 Ga–O and 1 Zn–O", "bonds_made": "1 In–O, 4 Ga–O and 1 Zn–O"}, "formation_energy_eV": {"r²SCAN": 1.97, "HSE06": 2.31, "DD-PBE0": 2.35, "HISS": 2.49}}, {"charge": "−1", "searched_as": "H⁻ on metal", "starting_structures": "45, of which 4 went to another place or bonding", "hydrogen_is": "H on metal", "hydrogen": [{"nearest_O_Å": 2.434, "its_metals": "Zn at 1.55 Å (4 O), Ga at 2.06 Å (4 O)", "Bader_charge_e": -0.4}], "from_the_chosen_site_Å": 2.44, "film's_change": {"furthest_move": "O by 1.65 Å", "move_over_0.5_Å": "5 O and 1 Zn", "bonds_broken": "1 In–O, 3 Ga–O and 2 Zn–O", "bonds_made": "1 In–O, 4 Ga–O and 2 Zn–O"}, "atoms_within_3.5_Å_xyz": "H 0.00 0.00 0.00; Zn 1.36 0.46 -0.57; Ga -1.64 1.22 0.20; O -2.38 -0.37 -0.34; O -0.77 1.20 1.98; O -1.14 2.17 -1.35; O 2.18 -1.79 -0.87; O 1.57 2.56 -0.37; O 2.00 0.46 -2.53; In -2.41 -2.25 0.54; Zn 1.19 -3.20 0.07; O 3.35 0.66 0.06; O -0.77 -3.36 -0.26; Ga 0.43 2.62 2.25", "H's_wavenumbers_cm⁻¹": [1842, 652, 556], "highest_filled_Kohn–Sham_level_with_over_8%_on_H,_where_near_or_over_the_valence_edge_eV": {"r²SCAN": -1.5, "HSE06": -2.43, "DD-PBE0": -3.47, "HISS": -3.28, "HSE06, relaxed": -2.49}, "formation_energy_eV": {"r²SCAN": 0.79, "HSE06": 0.67, "DD-PBE0": 0.21, "HISS": 0.33, "HSE06, relaxed": 0.64}, "of_which_the_images'_correction_in_r²SCAN_eV": 0.08}, {"charge": "−1", "searched_as": "a hydroxyl beside two trapped electrons", "starting_structures": "93, of which 11 went to another place or bonding, 18 gave electrons to the conduction band and 7 trapped their charge elsewhere in the film", "hydrogen_is": "a hydroxyl", "hydrogen": [{"nearest_O_Å": 0.967, "next_O_Å": 2.48, "between_those_O_Å": 2.55, "nearest_O's_metals": "Zn at 1.91 Å (5 O), Ga at 2.02 Å (5 O)", "Bader_charge_e": 0.54}], "trapped_electrons": {"of_the_highest_filled_level": "Ga with 3 O has 18% (and gains 0.59 e), In with 3 O has 17% (and gains 0.61 e)", "closest_of_those_metals": "Ga–In at 2.56 Å, against 3.32 in the perfect film"}, "from_the_chosen_site_Å": 3.42, "film's_change": {"furthest_move": "O by 2.09 Å", "move_over_0.5_Å": "7 O and 1 In", "bonds_broken": "2 In–O and 2 Ga–O", "bonds_made": "1 In–O, 4 Ga–O and 1 Zn–O"}, "atoms_within_3.5_Å_xyz": "H 0.00 0.00 0.00; O 0.22 0.33 0.88; Zn 2.08 0.66 0.57; Ga -1.19 1.73 1.26; O -2.33 0.30 0.82; O 0.58 -1.32 -2.18; O 2.46 -1.25 0.05; O -0.62 2.77 -0.22; Zn -0.50 -2.55 -1.25; In -1.91 -1.69 1.48; Ga -2.82 0.00 -0.96; O -0.33 -2.90 0.69; Ga 2.37 -0.88 -1.75; O 2.46 1.01 -1.61; O -2.40 -1.93 -0.76; Zn 1.62 -2.71 0.99; O -2.01 0.08 -2.67", "H's_wavenumbers_cm⁻¹": [3724, 979, 611], "trapped_electrons'_Kohn–Sham_level_eV": {"r²SCAN": -0.97, "HSE06": -1.72, "DD-PBE0": -2.69, "HISS": -2.37, "HSE06, relaxed": -1.75}, "formation_energy_eV": {"r²SCAN": 0.51, "HSE06": 0.45, "DD-PBE0": 0.07, "HISS": 0.47, "HSE06, relaxed": 0.44}, "of_which_the_images'_correction_in_r²SCAN_eV": 0.09, "relaxed_at_+1,_in_r²SCAN_at_the_lower_cutoff": {"over_the_form_given_at_+1_eV": 0.05, "film's_furthest_atom_from_its_first_place_Å": 2.83}}], "level_(+1/−1)_from_the_conduction_edge_eV": {"r²SCAN": 0.48, "HSE06": 0.38, "DD-PBE0": -0.03, "HISS": 0.16, "HSE06, relaxed": 0.35}, "that_level_with_each_form_at_−1_eV": {"searched as H⁻ on metal": {"r²SCAN": 0.63, "HSE06": 0.48, "DD-PBE0": 0.04, "HISS": 0.16, "HSE06, relaxed": 0.45}, "searched as a hydroxyl beside two trapped electrons": {"r²SCAN": 0.48, "HSE06": 0.38, "DD-PBE0": -0.03, "HISS": 0.23, "HSE06, relaxed": 0.35}}, "stable_charge_at_the_conduction_edge,_before_any_hop": {"r²SCAN": "+1", "HSE06": "+1", "DD-PBE0": "−1", "HISS": "+1", "HSE06, relaxed": "+1"}, "those_methods_agree_on_it": false, "notes": ["At charge 0, relaxing in HSE06 led to another structure, with a move of 1.8 Å, so that has no value.", "In the first form at −1, the film doesn't go back once the defect is undone, but in r²SCAN stays 0.23 eV over where it began.", "In the second form at −1, the film doesn't go back once the defect is undone, but in r²SCAN stays 0.73 eV over where it began."], "note_on_the_runs": "A run of rough relaxations has up to four, with the time of all and the steps of the longest.", "run_times": ["rough r²SCAN relaxations of a search, in our DFT code, 31 runs (171 to 172 atoms): 80 to 588 s each on 8 vCPUs (AMD EPYC, Intel Xeon).", "relaxations with a learned potential, and not DFT, 2 runs (172 atoms): 6 to 9 s each on one shared H100.", "r²SCAN relaxation and single point, in our DFT code, 6 runs (171 to 172 atoms): 180 to 386 s each on 8 vCPUs (AMD EPYC).", "single points in HSE06, DD-PBE0, HISS, with the search for lower states, in our DFT code, 4 runs (171 to 172 atoms): 46 to 161 s each on one H200.", "HSE06 relaxation and single point, in our DFT code, 4 runs (171 to 172 atoms): 20 to 76 s each on one H200.", "r²SCAN force constants by finite differences, in our DFT code, 3 runs (172 atoms): 272 to 546 s each on 8 vCPUs (AMD EPYC).", "the molecule H₂ in each method, in our DFT code (2 atoms): 43 s on one H200.", "rough r²SCAN relaxations of a search, in our DFT code, 26 runs (171 to 172 atoms): 177 to 2,479 s each on 4 vCPUs (AMD EPYC, Intel Xeon).", "single points in HSE06, DD-PBE0, HISS, with the search for lower states, in our DFT code (172 atoms): 61 s on one H100.", "HSE06 relaxation and single point, in our DFT code (172 atoms): 25 s on one H100.", "rough r²SCAN relaxations of a search, in our DFT code (171 atoms): 12 s on one H200.", "r²SCAN relaxation and single point, in our DFT code (171 atoms): 13 s on one H200.", "single points in r²SCAN, HSE06, DD-PBE0, HISS, with the search for lower states, in our DFT code (171 atoms): 143 s on one H200.", "single points in HSE06, with the search for lower states, in our DFT code (171 atoms): 35 s on one H200."]}